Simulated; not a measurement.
{"formula": "SnSe2", "space_group": "I-42d", "property": "electronic permittivity and Born charges", "method": {"name": "HSE06 perturbation theory, with the ions held, on the structure from r²SCAN+rVV10", "program": "dft", "known_error": "In our tests of HSE06 on 19 crystals without moments, the electronic permittivity was typically 2% from the measured one, and at worst 35% too low."}, "notes": ["The indices and the reflectance, at normal incidence, hold well below the gap and above the vibrations, and the polarisability is by Clausius and Mossotti's relation. A single permittivity is a mean over directions, and the single index and the reflectance follow from the mean electronic permittivity. The principal indices are listed lowest first, and the birefringence is their spread.", "Tensors have x along a and y in the plane of a and b, and a Born tensor is that of the atom at its site's listed position, with a row for each direction of the field.", "The structure's stability wasn't tested in HSE06.", "The values leave out spin–orbit coupling.", "The remaining notes are on the crystal's structure and ground state.", "The gap in r²SCAN+rVV10 is typically 20 to 30% too narrow, by our tests."], "caution": "Some of these results are doubtful; see the notes after them.", "structure": {"cell": {"a": 5.818, "c": 10.801}, "sites": [["Sn", "4a", 0, 0, 0], ["Se", "8d", 0.2739, 0.25, 0.125]], "relaxed_in": "r²SCAN+rVV10", "starting_structure": "a calculated one from the Alexandria database"}, "values": {"electronic_permittivity": 6.56, "refractive_index": 2.56, "principal_refractive_indices": [2.52, 2.52, 2.644], "birefringence": 0.124, "reflectance_below_the_gap": 0.192, "electronic_polarisability_Å3_per_formula_unit": 14.2, "electronic_permittivity_tensor": [[6.35, 0, 0], [0, 6.35, 0], [0, 0, 6.99]], "born_charges_e": [{"site": "Sn", "mean": 3.05, "tensor": [[2.86, -1.04, 0], [1.04, 2.86, 0], [0, 0, 3.42]]}, {"site": "Se", "mean": -1.52, "tensor": [[-0.95, 0, 0], [0, -1.91, -0.68], [0, -0.73, -1.71]]}]}, "measured": ["Measured on SnSe2 (P-3m1): electronic permittivity 9.4 (along c).", "Measured on SnSe2 (P-3m1): electronic permittivity 10.7 (in the basal plane, infrared reflectivity).", "Measured on SnSe2 (P-3m1): refractive index 3.26 (in the basal plane).", "Measured on SnSe2 (P-3m1): refractive index 2.88 (along c).", "Measured on SnSe2 (CdI2 type, P-3m1): size of the birefringence 0.38 (single crystal, at 1000 nm)."], "ground_state": {"method": "r²SCAN+rVV10", "program": "dft", "energy_above_hull_meV_per_atom": 67, "magnetic_order": "none"}, "notes_on_the_results": {"notes": ["Where the gap without exact exchange is narrow or closed, as it is here, HSE06's electronic permittivity can be far off.", "The remaining notes are on the crystal's structure and ground state.", "The crystal lies 67 meV per atom above another structure of this formula, a measured one (COD 1548807) in space group P-3m1."]}, "run_times": {"this_property": ["HSE06 single point (6 atoms, 75 k-points): 13 s on 16 vCPUs (AMD EPYC).", "HSE06 DFPT permittivity and Born charges with their ground state (6 atoms, 75 k-points, further k-points of its own for the field's response): 63 s on 32 vCPUs (Intel Xeon).", "Together these used 37 vCPU-minutes."]}}